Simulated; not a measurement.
{"formula": "Zr3Ru4Al", "space_group": "Pmmm", "property": "Bader charges", "method": {"name": "r²SCAN, with Bader's analysis of the density", "program": "our DFT code", "known_error": "In our tests on over 100 crystals, our DFT code's and VASP's mean charges of an element differed by 0.01 e in the median, and by about 0.3 e at most, in perchlorates, where our DFT code's match a calculation with all the electrons."}, "notes": ["Sites are numbered by element in the order of the structure's list, and are given only where an element's atoms differ by 0.05 e or more.", "A Bader charge is not an oxidation state: in a salt it's usually smaller, and in an alloy it also counts how the atoms share the space.", "Our own script averages the atoms' charges, and gives any maximum of the density on a bond between two like atoms of a non-metal or metalloid to those atoms.", "Electrons between the atoms, as in an electride, count as an atom's unless the density has a maximum there."], "values": {"mean_charges_e": {"Zr": 1.57, "Ru": -1.57, "Al": 1.54}, "charges_of_unlike_sites_e": {"Ru1": -1.48, "Ru2": -1.62, "Ru3": -1.58}, "mean_basin_volumes_Å3": {"Zr": 12.5, "Ru": 21.3, "Al": 7.9}}, "structure": {"cell": {"a": 3.233, "b": 4.486, "c": 9.017}, "sites": [["Zr", "1a", 0, 0, 0], ["Zr", "2r", 0, 0.5, 0.2635], ["Ru", "1f", 0.5, 0.5, 0], ["Ru", "1h", 0.5, 0.5, 0.5], ["Ru", "2s", 0.5, 0, 0.2564], ["Al", "1c", 0, 0, 0.5]], "relaxed_in": "r²SCAN", "starting_structure": "a calculated one from the Alexandria database"}, "ground_state": {"method": "r²SCAN", "program": "our DFT code", "energy_above_hull_meV_per_atom": 16, "magnetic_order": "none"}, "notes_on_the_results": {"notes": ["The remaining notes are on the crystal's structure and ground state.", "The crystal lies 16 meV per atom above another structure of this formula, one built by analogy with a form of Zr₃Ru₄In, in space group R-3m."]}, "run_times": {"this_property": ["Our DFT code, r²SCAN single point with Bader charges (8 atoms, 640 k-points): 33 s on 4 vCPUs (AMD EPYC)."]}}